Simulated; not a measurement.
{"formula": "PtS", "space_group": "P4_2/m", "property": "Seebeck coefficient against doping and temperature", "of": {"carriers": "electrons"}, "method": {"name": "Boltzmann equation at a constant relaxation time, on r²SCAN's bands with spin–orbit coupling", "program": "The DFT code and BoltzTraP2 26.3.1", "known_error": "In our tests on 18 doped crystals with gaps under 1 eV in r²SCAN, it missed 76 measured coefficients by 24 μV/K in the median, and nine in ten by under 100."}, "notes": ["BoltzTraP2 interpolated the bands from 359 k-points that symmetry leaves distinct, and misses further points near the edges by about 1 meV.", "The undoped values hang on the gap, and the coefficient above all on the assumption that electrons and holes have the same relaxation time. At 300 K they hold only for a perfect crystal, since a real one's defects can outnumber so few carriers.", "Each mass is that of one parabolic band with as many electrons and the same conductivity or Seebeck coefficient. Those are of the electrons alone, and count the undoped crystal's own among them.", "The values without an axis are for grains of all orientations side by side.", "While one sign of carrier conducts, the coefficient depends on how the relaxation time changes with energy, and not on its length. The second set of values has scattering in proportion to the density of states, which in doped crystals missed measurements by more, nearly always falling short, and sometimes had the wrong sign.", "Doping only moves the Fermi level in the static crystal's bands, which is crude at 10²¹ per cm³. Phonon drag and polarons are left out, and whether the crystal can be so doped or so heated isn't calculated.", "The remaining notes are on the crystal's structure and ground state.", "A real form can lie above another if it is made at high pressure or temperature. DFT can also misrank two forms, as r²SCAN puts rutile above anatase, and hcp Co above bcc."], "caution": "Some of these results are doubtful; see the notes after them.", "values": {"net_doping_per_cm3": [1e+18, 1e+19, 1e+20, 1e+21], "seebeck_coefficient_microvolt_per_K": {"300 K": [-471, -275, -99, -43], "600 K": [-149, -305, -171, -79], "900 K": [-84, -134, -215, -109]}, "seebeck_coefficient_with_scattering_by_density_of_states_microvolt_per_K": {"300 K": [-437, -243, -76, 11], "600 K": [-361, -302, -125, 10], "900 K": [-248, -242, -156, -7]}, "seebeck_coefficient_by_axis_microvolt_per_K": {"a": {"300 K": [-468, -272, -97, -40], "600 K": [-126, -298, -168, -75], "900 K": [-71, -122, -210, -104]}, "c": {"300 K": [-481, -284, -103, -49], "600 K": [-234, -329, -179, -89], "900 K": [-125, -171, -231, -122]}}, "conductivity_over_relaxation_time_1e18_per_ohm_m_s": {"300 K": [0.037, 0.37, 3.9, 36], "600 K": [0.2, 0.44, 3.9, 33], "900 K": [1.3, 1.4, 3.9, 31]}, "conductivity_over_relaxation_time_by_axis_1e18_per_ohm_m_s": {"a": {"300 K": [0.043, 0.44, 4.5, 39], "600 K": [0.23, 0.5, 4.4, 36], "900 K": [1.5, 1.6, 4.4, 33]}, "c": {"300 K": [0.024, 0.25, 2.8, 30], "600 K": [0.13, 0.31, 2.9, 28], "900 K": [0.89, 0.98, 3.0, 26]}}, "undoped_seebeck_coefficient_microvolt_per_K": {"300 K": -136, "600 K": -94, "900 K": -77}, "undoped_seebeck_coefficient_with_scattering_by_density_of_states_microvolt_per_K": {"300 K": -560, "600 K": -363, "900 K": -249}, "undoped_seebeck_coefficient_by_axis_microvolt_per_K": {"a": {"300 K": -79, "600 K": -68, "900 K": -65}, "c": {"300 K": -394, "600 K": -190, "900 K": -119}}, "undoped_conductivity_over_relaxation_time_1e18_per_ohm_m_s": {"300 K": 0.0011, "600 K": 0.19, "900 K": 1.3}, "undoped_conductivity_over_relaxation_time_by_axis_1e18_per_ohm_m_s": {"a": {"300 K": 0.0014, "600 K": 0.22, "900 K": 1.4}, "c": {"300 K": 0.0006, "600 K": 0.12, "900 K": 0.88}}, "undoped_carriers_of_each_sign_per_cm3": {"300 K": 1.9e+16, "600 K": 3.3e+18, "900 K": 2.3e+19}, "fermi_level_above_the_conduction_band_bottom_eV": {"300 K": [-0.08, -0.01, 0.09, 0.38], "600 K": [-0.14, -0.08, 0.07, 0.36], "900 K": [-0.11, -0.09, 0.03, 0.33]}, "conductivity_mass_in_electron_masses": {"300 K": [0.76, 0.76, 0.72, 0.78], "600 K": [0.74, 0.73, 0.73, 0.84], "900 K": [0.76, 0.76, 0.76, 0.92]}, "seebeck_mass_in_electron_masses": {"300 K": [0.84, 0.83, 0.76, 1.4], "600 K": [0.8, 0.8, 0.8, 1.4], "900 K": [0.89, 0.89, 0.92, 1.3]}, "highest_power_factor_over_relaxation_time_1e10_W_per_m_K2_s": {"300 K": 6.7, "600 K": 21, "900 K": 36}, "doping_at_that_power_factor_per_cm3": {"300 K": 9e+20, "600 K": 1e+21, "900 K": 1e+21}, "seebeck_coefficient_at_that_power_factor_microvolt_per_K": {"300 K": -46, "600 K": -79, "900 K": -109}, "with_a_coefficient_of_at_least_100_microvolt_per_K": {"highest_power_factor_over_relaxation_time_1e10_W_per_m_K2_s": {"300 K": 4.1, "600 K": 16}, "doping_at_that_power_factor_per_cm3": {"300 K": 5e+19, "600 K": 4e+20}, "seebeck_coefficient_at_that_power_factor_microvolt_per_K": {"300 K": -140, "600 K": -101}}, "gap_of_these_bands_eV": 0.39}, "structure": {"cell": {"a": 6.45, "c": 6.616}, "sites": [["Pt", "2c", 0, 0.5, 0], ["Pt", "2e", 0, 0, 0.25], ["Pt", "4j", 0.4709, 0.2556, 0], ["S", "8k", 0.1937, 0.3072, 0.2269]], "relaxed_in": "r²SCAN", "starting_structure": "a calculated one from the Materials Project"}, "ground_state": {"method": "r²SCAN", "program": "dft", "energy_above_hull_meV_per_atom": 36, "magnetic_order": "none"}, "notes_on_the_results": {"notes": ["The undoped crystal's own electrons and holes change the coefficient by 10 μV/K or more up to 10¹⁹ per cm³ at 600 K and up to 10²⁰ at 900 K, and the second set's often at heavier doping and lower temperature too. Those values hang on the gap, and on giving electrons and holes the same relaxation time. r²SCAN usually makes a gap too narrow. HSE06 gives these bands a gap of 1.19 eV.", "The bands have a gap of 0.39 eV, against a gap of 0.46 eV without spin–orbit coupling.", "Within 0.3 eV of their bottom, the conduction bands have minima at Γ (one valley) and at a point near k = (0.25, 0.37, 0.5) (4 valleys, 0.28 eV higher). Here k is in the reciprocal axes of the conventional cell. Valleys with a barrier of under 15 meV between them count as one.", "The highest power factor is sought among the dopings of 10¹⁷ to 10²¹ per cm³ that give the coefficient the carriers' own sign, and leave the Fermi level within 0.5 eV of the gap. At 600 and 900 K it is still rising at one of those limits. At 300 and 600 K its coefficient is under 100 μV/K in size, so the carriers' own conduction of heat would leave a poor thermoelectric.", "The remaining notes are on the crystal's structure and ground state.", "The crystal lies 36 meV per atom above another structure of this formula, a measured one (COD 1011334) in space group P4_2/mmc.", "In r²SCAN, a gap as narrow as this crystal's is often half the real one, or less."]}, "run_times": {"this_property": ["r²SCAN+SOC single point with band energies, 4 runs (16 atoms, 96 k-points): from 24 s (bands at 26 k-points) to 62 s (bands at 138 k-points) on 16 vCPUs (AMD EPYC), summing to 3.2 min.", "BoltzTraP2, band interpolation and Boltzmann transport (16 atoms, 13 bands, 359 irreducible k-points): 8 s on 4 vCPUs (AMD EPYC).", "BoltzTraP2, band interpolation and search for valleys (16 atoms, 13 bands, 359 irreducible k-points): 4 s on 4 vCPUs (AMD EPYC).", "Together these used 52 vCPU-minutes."]}}